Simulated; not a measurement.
{"what": "Modifying a surface, as before an etch: O replaced by 2 F, on bare α-Al₂O₃(1-102)", "coverage": "10 exchanges in the cell, which is 8.2 per nm², or 2 for each (1×1) cell of the unreconstructed face", "series": "The coverage changes, through 1, 2, 5, 8 and 10 in the cell.", "method": "Plane-wave PAW DFT in our DFT code, with a smooth cutoff centred on 570 eV, a Γ-centred 2×2 mesh, a dipole correction, and Gaussian smearing of 0.02 eV, extrapolated to zero. Slabs and gases were relaxed in r²SCAN+rVV10. RPBE, rev-vdW-DF2 and HSE06 are single points on the r²SCAN+rVV10 structures and lattice, and of those only rev-vdW-DF2 has dispersion. The cell keeps the untreated lattice, so a modified layer can be strained. Energies have no zero-point, thermal or spin–orbit terms, and none is a barrier. Each slab's energy had a search for lower electronic states, spin-polarised ones included (a lighter one in HSE06). Each gas is the lowest of a few shapes, in each functional's own lowest spin, which needn't be the measured ground state.", "starting_surface": "Al₆₀O₉₀, over 121.7 Å². The slab was cut from the bulk crystal, with 3 layers of five planes, of which the lowest is held. Its back is bare and relaxed.", "search": "Basin hopping with short anneals, on the learned potentials PET-MAD-XS and PET-MAD-S (1.6), which have no spin, tried 42,120 structures, with the added atoms on the surface, in its bonds and beneath it. From the lowest, 200 more were tried on another learned potential. The lowest structures from other starting surfaces and at a neighbouring coverage (after a further search) were also tried here, first on a learned potential. The structure shown was missed by this coverage's own search, and found by a further search from a neighbouring coverage's lowest. The surface's own atoms could move, but none was added or lost beyond the exchange, which fixes only the net composition. A structure didn't count if a molecule had come off, if two like added atoms had bonded, if one lay among the held atoms, or if it stood over 6 Å above the starting top. DFT calculated 24 of them and relaxed 19, with PET-MAD-S choosing the optimiser's steps. The lowest in this cell needn't be the real surface's form, nor one that it can reach.", "known_errors": "This surface's values haven't been checked against measurements. On elemental metals, r²SCAN+rVV10 overbound 14 measured adatoms by a mean 12% of their bonds (0.41 eV), and RPBE erred by 5%. Against nine measured enthalpies of reactions among main-group gases, the bare electronic energies were off by a mean 2% (0.16 eV) in r²SCAN+rVV10, 8% in RPBE, 5% in rev-vdW-DF2 and 2% in HSE06. Against four of tungsten's fluorides, which also lack spin–orbit coupling, r²SCAN+rVV10 overbound by a mean 7% (0.9 eV). Removal energies haven't been checked against measurements, and aren't etch rates. They can jump by several eV between coverages, with how well the hole heals. Of about 1,600 whose remaining atoms another calculation also reached, a fifth were over 10% lower with the rest in its lowest known form. RPBE's removal energies can be far below the others'. In one test each on Si, TiN and HfO₂, relaxing the slabs in RPBE at its own volume raised them by 1, 5 and 19% (up to 0.65 eV), which closed under a fifth of that difference. A second search, twice as hard and from another seed, ended over 0.05 eV a cell above or below the first in 3 of 78 plain overlayers, and in 33 of 76 rebuilt layers. Those 33 differed by a median 3% of the mean reaction energy (0.04 eV), and four by over 10%. On the same structures and one k-point, VASP differed from our DFT code by a mean 0.7% in both 173 reaction energies (0.01 eV) and 100 removal energies (0.03 eV). Lower structures can still have been missed. A rebuilt layer's shift of levels depends on the structure that its search ended in, which all the methods share. In 76 such layers a second search moved it by a mean 22% (0.24 eV) in r²SCAN+rVV10, and by up to 2 eV, with a change of sign. It moved 78 plain overlayers' shifts by a mean 4%, and seven of those by 0.05 to 0.5 eV.", "lowest_structure_in_r²SCAN+rVV10": "Back bonds broken in the cell, besides those of the atoms that were exchanged: 3. Added atoms that lie beneath a neighbour: 1. Atoms other than H, N, O, S and halogens that lie over 1.2 Å from the starting places that they best match: 3 Al (up to 5.8 Å; 2 lifted by over 1.5 Å, and at most 2.1). New bonds among the surface's own atoms: 3 Al–O.", "reaction_energies_eV (negative is downhill)": [{"reaction": "O(surface) + 2 HF(g) → 2 F(surface) + H₂O(g)", "mean_from_the_starting_surface": {"r²SCAN+rVV10": -2.23, "RPBE": -1.8, "rev-vdW-DF2": -2.0, "HSE06": -1.99}, "methods_on_its_sign": "they agree", "mean_from_8_to_10_in_the_cell": {"r²SCAN+rVV10": -1.85, "RPBE": -1.36, "rev-vdW-DF2": -1.62, "HSE06": -1.56}}, {"reaction": "O(surface) + F₂(g) → 2 F(surface) + 1/2 O₂(g)", "mean_from_the_starting_surface": {"r²SCAN+rVV10": -5.37, "RPBE": -4.83, "rev-vdW-DF2": -4.99, "HSE06": -5.19}, "methods_on_its_sign": "they agree"}], "taking_off_an_atom": {"about": "The energy to take one atom of the surface into the gas, alone or with ligands from within 5 Å. PET-MAD-S ranked up to 12 unlike atoms that have enough within that reach, mostly with only their own and the nearest others, and DFT relaxed what the easiest of those left behind. That had no further search, so each value is an upper bound on its reaction's energy in this cell. A lone atom was taken from a modified site. Bonds and moves are net changes, since a like atom can drop into the hole. Only these products were tried.", "from_this_surface": [{"leaves_as": "AlF₃(g)", "its_unpaired_electrons_in_r²SCAN+rVV10": 0, "energy_eV": {"r²SCAN+rVV10": 4.1, "RPBE": 2.18, "rev-vdW-DF2": 3.46, "HSE06": 3.2}, "methods_on_the_sign": "they agree", "bonds_cut": {"Al–O": 4, "Al–F": 4}, "net_bonds_gained_by_the_rest": {"Al–O": 1}, "its_ligands": "It had 2 of its 3 ligands, but by the net change it left 1 of those behind, and took 2 from other atoms.", "atoms_tried": 12, "largest_move_of_the_rest_Å": 1.33}]}, "the_modified_layer": {"about": "All in r²SCAN+rVV10, as means over each group. For the surface's own atoms, two numbers are the values before and after the modification. Bonds are judged by distance. A back bond joins two of the starting surface's atoms, other than H and terminal groups, and counts as broken once it's 25% longer or another atom has gone into it. ICOHP (more negative for a stronger covalent bond, and not a bond energy) and the bond order ICOBI come from our DFT code's own, still provisional projection, and compare only between bonds of the same elements. Bader's charges are left out where their basins are in doubt. Löwdin's depend on the projection, and show only trends.", "added_atoms": [{"atoms": "13 F, bonded to 2 Al", "height_over_those_Å": 0.82, "Bader_charge_e": -0.89, "Löwdin_charge_e": -0.46, "F–Al": {"length_Å": 1.823, "range_Å": [1.72, 2.08], "ICOHP_eV": -5.15, "ICOBI": 0.38}}, {"atoms": "4 F, bonded to 1 Al", "height_over_those_Å": 1.54, "Bader_charge_e": -0.87, "Löwdin_charge_e": -0.53, "F–Al": {"length_Å": 1.647, "range_Å": [1.62, 1.68], "ICOHP_eV": -7.87, "ICOBI": 0.65}}, {"atoms": "2 F, bonded to 3 Al", "height_over_those_Å": 0.84, "Bader_charge_e": -0.91, "Löwdin_charge_e": -0.43, "F–Al": {"length_Å": 1.995, "range_Å": [1.78, 2.19], "ICOHP_eV": -3.56, "ICOBI": 0.26}}, {"atoms": "1 F, bonded to 3 Al, with at least one of those over 0.6 Å above it", "height_over_those_Å": 0.18, "Bader_charge_e": -0.92, "Löwdin_charge_e": -0.42, "F–Al": {"length_Å": 1.955, "range_Å": [1.86, 2.08], "ICOHP_eV": -3.84, "ICOBI": 0.28}}], "lowest_and_highest_added_atom_over_the_starting_top_Å": [-1.15, 3.3], "mean_distance_to_the_nearest_like_added_atom_Å": {"F": 2.58}, "the_surface's_atoms": [{"atoms": "3 Al, bonded to 1 F of the added atoms", "rise_Å": -0.03, "Bader_charge_e": [2.59, 2.6], "change_of_Löwdin_charge_e": 0.04, "back_bonds_an_atom": {"before": 6.0, "kept": 5.0, "lost_in_the_exchange": 1.0}, "kept_back_bonds": {"to": "O", "length_Å": [1.921, 1.921], "ICOHP_eV": [-4.59, -4.73], "ICOBI": [0.393, 0.411]}}, {"atoms": "7 Al, bonded to 2 F of the added atoms", "rise_Å": 0.17, "Bader_charge_e": [2.58, 2.61], "change_of_Löwdin_charge_e": 0.04, "back_bonds_an_atom": {"before": 5.3, "kept": 3.7, "broken": 0.1, "lost_in_the_exchange": 1.4, "new": {"O": 0.1}}, "kept_back_bonds": {"to": "O", "length_Å": [1.891, 1.904], "ICOHP_eV": [-4.79, -4.72], "ICOBI": [0.431, 0.404]}}, {"atoms": "5 Al, bonded to 3 F of the added atoms", "rise_Å": 0.08, "Bader_charge_e": [2.58, 2.62], "change_of_Löwdin_charge_e": 0.08, "back_bonds_an_atom": {"before": 5.4, "kept": 3.0, "lost_in_the_exchange": 2.4}, "kept_back_bonds": {"to": "O", "length_Å": [1.918, 1.908], "ICOHP_eV": [-4.4, -4.64], "ICOBI": [0.391, 0.398]}}, {"atoms": "1 lifted Al, bonded to 3 F of the added atoms", "rise_Å": 2.07, "Bader_charge_e": [2.58, 2.61], "change_of_Löwdin_charge_e": 0.26, "back_bonds_an_atom": {"before": 5.0, "kept": 0.0, "broken": 1.0, "lost_in_the_exchange": 4.0, "new": {"O": 1.0}}}, {"atoms": "1 lifted Al, bonded to 4 F of the added atoms", "rise_Å": 2.1, "Bader_charge_e": [2.58, 2.62], "change_of_Löwdin_charge_e": 0.2, "back_bonds_an_atom": {"before": 5.0, "kept": 0.0, "broken": 1.0, "lost_in_the_exchange": 4.0, "new": {"O": 1.0}}}], "broken_back_bonds_in_the_cell": 3}, "levels_eV": {"about": "The edges are the highest filled and lowest empty levels on the mesh, from the vacuum over the top face. The whole slab's are often states of its untreated back, so the upper half's take only levels with a third or more of their weight above about the starting slab's middle, and can jump by 1 eV or more as a level crosses that share. They are a thin slab's, which may be surface states, and aren't the bulk's ionisation energy or electron affinity.", "edges": {"r²SCAN+rVV10": {"before": {"whole_slab": [-6.56, -1.76], "upper_half": [-6.56, -1.76]}, "after": {"whole_slab": [-8.77, -3.89], "upper_half": [-9.14, -2.69]}}, "HSE06": {"before": {"whole_slab": [-7.35, -1.57], "upper_half": [-7.35, -1.57]}, "after": {"whole_slab": [-9.73, -3.87], "upper_half": [-10.08, -2.55]}}}, "rise_of_the_vacuum_level_over_the_held_atoms'_potential": {"r²SCAN+rVV10": 2.19, "RPBE": 2.16, "rev-vdW-DF2": 2.06, "HSE06": 2.35}}, "other_structures": {"others_that_r²SCAN+rVV10_relaxed_to_within_0.01_to_0.2_eV_a_cell": 1, "some_with_other_sites_or_bonds (which needn't be the next lowest)": [{"r²SCAN+rVV10_energy_above_this_one_eV_a_cell": 0.87, "added_atoms": "11 F bonded to 2 Al; 5 F bonded to 3 Al; 4 F bonded to 1 Al. Broken bonds of the surface's own: 3. New ones: 2."}, {"r²SCAN+rVV10_energy_above_this_one_eV_a_cell": 3.25, "added_atoms": "10 F bonded to 1 Al; 10 F bonded to 3 Al. Broken bonds of the surface's own: 0."}]}, "structure": {"about": "Relaxed in r²SCAN+rVV10, in Cartesian Å, and without its 80 deepest atoms.", "cell": [[10.798, 0.0, 0.0], [0.674, 11.272, 0.0], [0.0, 0.0, 28.0]], "added": ["F 10.26 9.09 14.29", "F 6.57 11.02 14.03", "F 1.46 8.25 12.92", "F 6.23 5.45 12.42", "F 6.05 2.21 12.42", "F 9.24 7.33 12.38", "F 10.24 0.27 12.36", "F 3.87 0.67 12.34", "F 8.78 9.77 12.25", "F 3.91 9.09 12.21", "F 6.46 8.79 11.10", "F 8.72 4.82 11.04", "F 4.29 4.29 11.00", "F 2.08 2.24 10.99", "F 4.56 6.92 10.97", "F 8.21 1.97 10.95", "F 10.76 6.34 10.91", "F 10.69 1.51 9.95", "F 2.26 6.00 9.87", "F 0.51 4.09 9.84"], "others": ["Al 10.26 8.78 12.69", "Al 5.59 0.55 12.66", "Al 2.16 9.08 11.59", "O 11.13 9.23 11.11", "O 6.31 0.12 11.09", "O 2.33 10.84 11.01", "Al 5.75 5.40 10.83", "Al 11.28 11.11 10.78", "Al 8.96 6.58 10.74", "Al 3.13 0.86 10.68", "Al 6.48 2.15 10.63", "Al 8.17 10.07 10.63", "Al 4.74 8.85 10.62", "O 7.16 6.41 10.10", "O 4.68 1.82 10.07", "O 6.48 3.84 10.05", "O 2.98 8.56 10.02", "O 8.83 8.36 10.02", "O 4.65 10.57 10.02", "O 9.59 10.97 9.99", "Al 4.46 3.58 9.31", "Al 1.36 2.57 9.30", "Al 8.04 4.55 9.30", "Al 0.49 5.83 9.27", "Al 5.44 0.14 9.26", "Al 10.44 9.03 9.26", "Al 8.74 1.38 9.24", "Al 3.65 6.86 9.24", "Al 7.05 7.98 9.22", "Al 2.76 10.27 9.19", "O 7.22 9.93 8.96", "O 5.21 8.13 8.95", "O 4.79 5.45 8.94", "O 2.34 0.89 8.93", "O 9.39 5.86 8.93", "O 6.89 1.35 8.93", "O 0.97 10.34 8.90", "O 8.94 3.11 8.81", "O 2.77 3.54 8.80", "O 0.58 7.61 8.80", "O 5.27 3.24 7.60", "O 7.30 5.06 7.60", "O 4.83 0.55 7.58", "O 9.71 9.55 7.58", "O 0.67 2.79 7.57", "O 9.45 0.97 7.57", "O 3.52 9.98 7.56", "O 3.10 7.32 7.56", "O 7.72 7.74 7.56", "O 1.10 5.47 7.54", "Al 5.49 5.15 7.25", "Al 8.80 6.25 7.22", "Al 7.91 9.67 7.21", "Al 3.02 0.67 7.21", "Al 6.34 1.80 7.20", "Al 11.18 10.78 7.20", "Al 4.61 8.52 7.20", "Al 9.66 2.90 7.19", "Al 2.18 4.02 7.18", "Al 1.27 7.40 7.17"]}, "run_times": ["r²SCAN+rVV10 relaxation of the starting surface in our DFT code, with other functionals' single points (150 atoms): 1,498 s on 16 vCPUs (Intel Xeon).", "r²SCAN+rVV10 relaxations of a gas in our DFT code, with other functionals' single points, 5 runs (2 to 4 atoms): 85 to 1,851 s each on 8 vCPUs (AMD EPYC).", "relaxations with the treatment undone, on the learned potential PET-MAD-S (1.6): 227 s on 16 vCPUs (AMD EPYC 9755).", "HSE06 single points in our DFT code, from r²SCAN+rVV10's states (150 atoms): 586 s on 32 vCPUs (Intel Xeon).", "basin hopping on the learned potentials PET-MAD-XS and PET-MAD-S (1.6), 4 runs (160 atoms): 7,533 to 8,437 s each on 16 vCPUs (AMD EPYC).", "random changes to structures, with no calculation: 12 s on 4 vCPUs (AMD EPYC).", "relaxations with a learned potential, and not DFT, 4 runs (160 atoms): 1 to 33 s each on one shared H100.", "r²SCAN+rVV10 relaxations of a coverage's candidates in our DFT code, with other functionals' single points, 2 runs (160 atoms): 1,111 to 3,803 s each on 16 vCPUs (AMD EPYC 9755, Intel Xeon).", "r²SCAN+rVV10 relaxations of the surfaces that products leave behind, in our DFT code, with other functionals' single points (156 atoms): 1,469 s on 16 vCPUs (AMD EPYC 9755).", "HSE06 single points in our DFT code, from r²SCAN+rVV10's states (160 atoms): 64 s on one H100."]}